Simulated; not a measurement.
{"formula": "Mn2(CO3)3", "space_group": "P1", "property": "effective masses", "method": {"name": "r²SCAN+U without spin–orbit coupling or phonons, as the bare bands' conductivity masses, averaged over each edge's carriers at 300 K", "program": "The DFT code and BoltzTraP2 26.3.1"}, "notes": ["A carrier's mass is the harmonic mean over directions.", "The distance to the next band is the least at one k-point, among the states within 0.1 eV of the edge.", "A density-of-states mass is that of one band with both spins which would hold as many carriers.", "The moments are held in their order, which a real crystal may have lost at 300 K. Another order, even of nearly the same energy, can halve or double a heavy mass.", "These masses can depend strongly on the U, and with the same U two codes differed by a quarter in one of our tests. Real carriers in such a crystal may hop as small polarons, which are left out.", "Coordinates of k are in the reciprocal axes of the conventional cell.", "The remaining notes are on the crystal's structure and ground state.", "In our tests on oxides, the gap in r²SCAN with a U missed measured ones by 0.5 eV on average, and was about as often too wide as too narrow.", "r²SCAN+U can choose the wrong magnetic order, or give one to a crystal that really has none.", "With a U, an order of the d orbitals can distort a crystal far more than it really does."], "caution": "Some of these results are doubtful; see the notes after them.", "values": {"electron_mass_mₑ": 2.7, "electron_masses_by_direction_mₑ": {"at 6° from [1−11]": 1.3, "at 20° from [110]": 4.0, "at 23° from [011]": 10}, "electron_density_of_states_mass_mₑ": 2.6, "effective_density_of_conduction_states_at_300_K_per_cm3": 1e+20, "conduction_bottom_at": "near k = (−0.43, 0.43, 0.38)", "distance_to_the_next_conduction_band_of_its_spin_eV": 0.21, "distance_to_the_conduction_bottom_of_the_other_spin_eV": 0.35, "hole_mass_mₑ": 5.5, "hole_masses_by_direction_mₑ": {"at 10° from b": 2.5, "at 14° from the normal to the ab plane": 8.6, "at 13° from the normal to the bc plane": 30}, "hole_density_of_states_mass_mₑ": 4.5, "effective_density_of_valence_states_at_300_K_per_cm3": 2.4e+20, "valence_top_at": "zone-boundary point k = (0.5, −0.5, 0)", "distance_to_the_next_valence_band_of_its_spin_eV": 0.72, "distance_to_the_valence_top_of_the_other_spin_eV": 0.89}, "structure": {"cell": {"a": 7.534, "b": 7.553, "c": 7.564, "alpha": 107.56, "beta": 105.67, "gamma": 106.67}, "sites": [["Mn", "1a", 0, 0, 0], ["Mn", "1a", 0.0684, 0.396, 0.5444], ["Mn", "1a", 0.5449, 0.3415, 0.163], ["Mn", "1a", 0.6816, 0.8798, 0.4801], ["C", "1a", 0.1334, 0.2578, 0.7953], ["C", "1a", 0.298, 0.4582, 0.3884], ["C", "1a", 0.3885, 0.9768, 0.2215], ["C", "1a", 0.6379, 0.076, 0.8639], ["C", "1a", 0.7498, 0.7156, 0.1154], ["C", "1a", 0.8982, 0.6379, 0.5894], ["O", "1a", 0.0173, 0.6058, 0.7199], ["O", "1a", 0.1676, 0.1951, 0.9367], ["O", "1a", 0.1759, 0.2732, 0.3383], ["O", "1a", 0.209, 0.9147, 0.1002], ["O", "1a", 0.2595, 0.5928, 0.5041], ["O", "1a", 0.2725, 0.3939, 0.7926], ["O", "1a", 0.4396, 0.8521, 0.2831], ["O", "1a", 0.446, 0.5093, 0.3385], ["O", "1a", 0.5116, 0.1347, 0.9195], ["O", "1a", 0.5232, 0.158, 0.2868], ["O", "1a", 0.579, 0.969, 0.6769], ["O", "1a", 0.6395, 0.5311, 0.058], ["O", "1a", 0.8028, 0.8563, 0.2901], ["O", "1a", 0.8116, 0.7626, 0.9878], ["O", "1a", 0.813, 0.1263, 0.9959], ["O", "1a", 0.8307, 0.5146, 0.4055], ["O", "1a", 0.858, 0.7957, 0.6506], ["O", "1a", 0.9553, 0.1873, 0.6486]], "relaxed_in": "r²SCAN+U (U = 1.7 eV on Mn)", "starting_structure": "a calculated one from the Materials Project"}, "ground_state": {"method": "r²SCAN+U", "program": "dft", "energy_above_hull_meV_per_atom": 70, "magnetic_order": "ferrimagnetic", "kind_of_order_is_decided_in_this_method": false}, "notes_on_the_results": {"notes": ["HSE06 puts the conduction bottom at zone-boundary point k = (0.5, −0.5, 0.5), so the electrons' masses may differ from these.", "The gap of these bands, 0.88 eV, is well under HSE06's, 2.34, but HSE06 can overstate the gaps of such compounds, so either may be the nearer.", "The remaining notes are on the crystal's structure and ground state.", "The crystal's relaxation began in space group R3 with 28 atoms in the primitive cell, and didn't keep that symmetry."], "on_the_method": {"known_error": "We have no test on magnets or on bands as narrow as its holes', whose masses depend strongly on the functional and the U, and whose real carriers often hop as small polarons."}}, "run_times": {"this_property": ["r²SCAN+U single point with band energies, 6 runs (28 atoms, 128 k-points, spin-polarised): from 2.2 min (bands at 188 k-points) to 5.7 min (bands at 320 k-points) on 16 vCPUs (Intel Xeon), summing to 21 min.", "BoltzTraP2, band interpolation and Boltzmann transport (28 atoms, 4 bands, 544 irreducible k-points): 8 s on 4 vCPUs (AMD EPYC).", "Together these used 5.7 vCPU-hours."]}}